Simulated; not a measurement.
{"formula": "BaSc2Se4", "space_group": "Pnma", "property": "electric field gradients and quadrupole couplings", "method": {"name": "r²SCAN+rVV10", "program": "dft", "known_error": "In our tests on 74 crystals, 83 quadrupole couplings of various elements lay typically 10% from the measured ones, and within 25% four times in five, though small ones can be far off."}, "notes": ["The gradients are for atoms at rest. Vzz is the tensor's principal value of largest size. A coupling is the size of eQVzz/h, for the isotope's tabulated quadrupole moment Q (Stone, IAEA, INDC(NDS)-0833, 2021). A site's number counts its element's sites in the structure's order.", "The remaining notes are on the crystal's structure and ground state.", "The gap in r²SCAN+rVV10 is typically 20 to 30% too narrow, by our tests."], "caution": "Some of these results are doubtful; see the notes after them.", "structure": {"cell": {"a": 12.41, "b": 3.99, "c": 14.486}, "sites": [["Ba", "4c", 0.239, 0.25, 0.1679], ["Sc", "4c", 0.0604, 0.25, 0.3923], ["Sc", "4c", 0.0781, 0.25, 0.9015], ["Se", "4c", 0.0834, 0.25, 0.5748], ["Se", "4c", 0.2955, 0.25, 0.85], ["Se", "4c", 0.3797, 0.25, 0.5236], ["Se", "4c", 0.474, 0.25, 0.2837]], "relaxed_in": "r²SCAN+rVV10", "starting_structure": "a calculated one from the Alexandria database"}, "values": {"sites": {"Ba": {"Vzz_1e21_V_per_m2": 5.72, "asymmetry": 0.37, "isotope": "137Ba", "quadrupole_coupling_size_MHz": 32.7, "highest_NQR_line_MHz": 16.7}, "Sc1": {"Vzz_1e21_V_per_m2": -0.32, "asymmetry": 0.94, "Vzz_axis": "at 22° to its shortest bond (to Se)", "isotope": "45Sc", "quadrupole_coupling_size_MHz": 1.7, "highest_NQR_line_MHz": 0.329}, "Sc2": {"Vzz_1e21_V_per_m2": 0.37, "asymmetry": 0.17, "Vzz_axis": "towards a neighbouring Se", "isotope": "45Sc", "quadrupole_coupling_size_MHz": 1.95, "highest_NQR_line_MHz": 0.417}, "Se1": {"Vzz_1e21_V_per_m2": 2.15, "asymmetry": 0.82}, "Se2": {"Vzz_1e21_V_per_m2": -2.89, "asymmetry": 0.39}, "Se3": {"Vzz_1e21_V_per_m2": -2.83, "asymmetry": 0.12}, "Se4": {"Vzz_1e21_V_per_m2": 3.57, "asymmetry": 0.02}}}, "ground_state": {"method": "r²SCAN+rVV10", "program": "dft", "energy_above_hull_meV_per_atom": 0, "magnetic_order": "none"}, "notes_on_the_results": {"notes": ["Where the asymmetry is near 1, Vzz's sign and axis say little."]}, "run_times": {"this_property": ["r²SCAN+rVV10 single point with electric field gradients (28 atoms, 56 k-points): 30 s on 16 vCPUs (AMD EPYC)."]}}